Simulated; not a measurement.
{"formula": "Eu2Mo3O10(SeO3)2·H2O", "space_group": "P2_1/m", "property": "relaxed structure and formation energy", "method": {"name": "r²SCAN", "program": "dft", "known_error": "On oxides and halides in our tests, it missed measured formation enthalpies by 0.07 eV per atom and volumes by 1% on average. Its competing phases and elements may have used any of our builds. Put on one zero, their energies agreed within 0.13 meV per atom in nine of ten, but about one magnetic run in fifty ended in another state."}, "notes": ["The hull is built from a list of measured and predicted phases of these elements, in the same method. Most of those were relaxed by a learned potential and then loosely by DFT, which in a few left the potential's cell as it was.", "In our tests the cohesive energies of 22 transition metals missed by 0.4 eV per atom on average, and a compound carries its elements' errors in proportion.", "The states at the Fermi level are averaged over about 0.1 eV.", "A label such as Eu1 counts that element's sites, in the structure's order.", "Our list of phases has no other structure of this formula, so none was compared.", "r²SCAN can make the volume of a compound of divalent Eu 5% too small. It also binds trivalent Eu too weakly, by about 0.6 eV for each Eu atom beyond its usual error, in our test against measurement.", "r²SCAN can choose the wrong magnetic order in a metal."], "caution": "Some of these results are doubtful; see the notes after them.", "structure": {"cell": {"a": 6.867, "b": 7.263, "c": 14.278, "beta": 99.62}, "sites": [["Eu", "2e", 0.1233, 0.25, 0.0417], ["Eu", "2e", 0.7483, 0.25, 0.6205], ["Mo", "2e", 0.6384, 0.25, 0.1687], ["Mo", "4f", 0.2828, 0.0046, 0.639], ["H", "4f", 0.2533, 0.1442, 0.853], ["Se", "2e", 0.2591, 0.25, 0.3117], ["Se", "2e", 0.7069, 0.25, 0.8856], ["O", "2e", 0.2037, 0.25, 0.8846], ["O", "2e", 0.3123, 0.25, 0.2004], ["O", "2e", 0.3944, 0.25, 0.6345], ["O", "2e", 0.488, 0.25, 0.0576], ["O", "2e", 0.7332, 0.25, 0.3238], ["O", "2e", 0.78, 0.25, 0.7793], ["O", "2e", 0.8774, 0.25, 0.142], ["O", "4f", 0.0459, 0.0707, 0.6489], ["O", "4f", 0.1549, 0.5747, 0.0552], ["O", "4f", 0.2563, 0.561, 0.5207], ["O", "4f", 0.3736, 0.5075, 0.7859], ["O", "4f", 0.3945, 0.0628, 0.3583]], "relaxed_in": "r²SCAN", "before_relaxation": {"source": "a measured one from the Crystallography Open Database", "space_group": "P2_1/m", "cell": {"a": 6.854, "b": 7.249, "c": 14.206, "beta": 100.47}, "sites": [["Eu", "2e", 0.1162, 0.25, 0.0422], ["Eu", "2e", 0.7419, 0.25, 0.6196], ["Mo", "2e", 0.6299, 0.25, 0.1676], ["Mo", "4f", 0.2828, 0.0045, 0.6405], ["H", "4f", 0.2455, 0.1543, 0.8736], ["Se", "2e", 0.2539, 0.25, 0.3133], ["Se", "2e", 0.7008, 0.25, 0.8834], ["O", "2e", 0.1794, 0.25, 0.8822], ["O", "2e", 0.3043, 0.25, 0.1999], ["O", "2e", 0.4, 0.25, 0.6338], ["O", "2e", 0.4755, 0.25, 0.0559], ["O", "2e", 0.7377, 0.25, 0.3229], ["O", "2e", 0.7959, 0.25, 0.7816], ["O", "2e", 0.8664, 0.25, 0.1434], ["O", "4f", 0.0483, 0.0728, 0.6517], ["O", "4f", 0.1624, 0.5751, 0.0558], ["O", "4f", 0.2498, 0.5623, 0.5213], ["O", "4f", 0.3885, 0.5068, 0.7862], ["O", "4f", 0.3914, 0.0638, 0.3605]]}}, "values": {"formation_energy_eV_per_atom": -1.95, "energy_above_hull_meV_per_atom": 0, "cohesive_energy_eV_per_atom": 5.0, "band_gap_eV": 0.0, "states_at_fermi_level_per_eV_per_atom": 0.15, "unenhanced_sommerfeld_coefficient_mJ_per_K2_per_mol_of_atoms": 0.35, "density_g_per_cm3": 4.84, "volume_Å3_per_atom": 13.5, "magnetic_order": "ferromagnetic", "kind_of_order_is_decided_in_this_method": false, "net_moment_μB_per_formula_unit": 12.0, "dimensions_of_bonding": 3, "is_polar": false, "nearest_neighbours_Å": {"H–O": 0.98, "Se–O": 1.68, "Mo–O": 1.72, "Eu–O": 2.24}, "neighbours": {"Eu1 and Eu2": "8 O at 2.24 to 2.51 Å", "Mo1": "6 O (4 at 1.74 to 1.88 and 2 at 2.20 to 2.36 Å) [MoO₆ octahedron, uneven bonds, angles 71 to 105°]", "Mo2": "6 O at 1.72 to 2.26 Å [MoO₆ octahedron, uneven bonds, angles 73 to 102°]", "H": "1 O at 0.98 Å, facing 1 O at 1.75 Å (O–H···O 167°)", "Se1 and Se2": "3 O at 1.68 to 1.72 Å [SeO₃ trigonal pyramid]", "O1": "2 H at 0.98 Å (103° apart) and 1 Eu at 2.40 Å", "O2 and O12": "1 Se at 1.69 to 1.72 Å, 1 Mo at 2.26 to 2.36 Å and 1 Eu at 2.42 to 2.51 Å", "O3": "2 Mo at 1.95 Å (133° apart) and 1 Eu at 2.47 Å", "O4, O7, O8 and O10": "1 Mo at 1.72 to 1.75 Å and 1 Eu at 2.39 to 2.48 Å", "O5": "3 Mo (2 at 1.93 and 1 at 2.20 Å, the nearest two 146° apart)", "O6": "1 Se at 1.68 Å and 1 Eu at 2.24 Å", "O9": "1 Se at 1.72 Å and 2 Eu at 2.37 and 2.51 Å", "O11": "1 H at 1.75 Å (bonded to another atom) and 2 Mo at 1.88 and 2.09 Å (Mo–O–Mo 111°)"}, "shortest_distances_of_other_pairs_Å": {"Mo–Mo": 3.28, "Eu–Mo": 3.7}, "lowest_mixture_of_other_formulas": [{"formula": "Eu2(SeO3)3", "space_group": "P-1", "share_of_atoms": 0.359, "formation_energy_eV_per_atom": -1.774, "structure_is_by_analogy": true}, {"formula": "MoO3", "space_group": "P2_1/c", "share_of_atoms": 0.231, "formation_energy_eV_per_atom": -2.069, "structure_is_from": "the Materials Project"}, {"formula": "Eu2Mo3O12", "space_group": "C2/c", "share_of_atoms": 0.218, "formation_energy_eV_per_atom": -2.518, "structure_is_from": "the Materials Project"}, {"formula": "MoO3·2H2O", "space_group": "P2_1/c", "share_of_atoms": 0.192, "formation_energy_eV_per_atom": -1.457, "structure_is_from": "the Materials Project"}], "energy_above_that_mixture_meV_per_atom": -7}, "measured": ["The calculation began from the structure of COD 4325192 (doi:10.1021/ic200149y).", "Measured: volume 13.35 Å³/atom (293 K, diffraction)."], "notes_on_the_results": {"notes": ["DFT reaches this structure both by itself and after a learned potential has taken the relaxation's first steps. No distortion of lower symmetry was looked for, except any that an order of spins or orbitals brings, so the crystal may be unstable against one.", "Through its 8 O, Eu1 shares edges with 2 Eu, 1 Mo and 1 Se, and corners with 1 Mo and 3 Se. Through its 8 O, Eu2 shares edges with 2 Mo, and corners with 4 Mo and 3 Se. Through its 6 O, Mo1 shares edges with 1 Eu and 2 Mo, and corners with 1 Eu and 1 Se. Through its 6 O, Mo2 shares edges with 1 Eu and 1 Mo, and corners with 2 Eu, 2 Mo (Mo–O–Mo 133 to 146°) and 1 Se. Through its 3 O, Se1 shares corners with 3 Eu and 3 Mo. Through its 3 O, Se2 shares an edge with 1 Eu, and corners with 3 Eu.", "The formation energy is relative to distorted bcc Eu (antiferromagnetic in r²SCAN), bcc Mo, H₂ molecules, trigonal Se and O₂ molecules.", "The MoO₃ in the mixture lies 28 meV per atom below a measured form, which is in space group Pnma (COD 9014987).", "The relaxed crystal is itself among the listed phases, one from the Materials Project, and the Materials Project or the COD lists a sample in its space group.", "Its Eu has a moment of about 6 μB, which marks it as trivalent, or nearly so. The real trivalent ion has no moment in its ground state, since its orbital moment, which is left out here, cancels its spin. r²SCAN also puts its one empty majority-spin 4f level at or just above the Fermi level, which closes any real gap or makes it far too narrow.", "The magnetic order is undecided, since the lowest states are too close to rank with confidence.", "A distortion to a lower symmetry strains the crystal by up to 0.3% and shifts atoms by up to 0.06 Å, which is averaged out in the structure that is given.", "Any gap is under 0.05 eV. Its Fermi level lies about 0.3 eV below a gap of about 1.6 eV, with 4 holes between them for every 52 atoms. r²SCAN puts europium's filled 4f states too high, which often closes a gap, and then makes its magnetic order unreliable. In that functional the crystal's electrons nearly fill whole bands, so the real one may well be a semiconductor."]}, "run_times": {"relaxation_and_ground_state": ["The learned potential PET-OMat, first guess at the structure, which DFT may not use (52 atoms): 14 s on 4 vCPUs (AMD EPYC).", "r²SCAN single point, 19 runs (spin-polarised): from 2.0 min to 31 min (both of those: 52 atoms, 32 k-points, light settings) on 16 vCPUs, summing to 2.6 h.", "r²SCAN relaxation, 6 runs (52 atoms, spin-polarised): from 4.0 min (24 k-points, 5 steps) to 28 min (60 k-points, 10 steps) on 16 vCPUs, summing to 77 min.", "r²SCAN single point, 10 runs (spin-polarised): from 24 s (52 atoms, 32 k-points, light settings) to 7.2 min (104 atoms, 72 k-points) on 16 vCPUs, summing to 23 min.", "r²SCAN relaxation, 2 runs (104 atoms, spin-polarised): 9.5 min (30 k-points, 10 steps) and 18 min (72 k-points, 6 steps) on 16 vCPUs (Intel Xeon).", "r²SCAN relaxation (104 atoms, 72 k-points, spin-polarised, 3 steps): 6.5 min on 32 vCPUs (AMD EPYC).", "r²SCAN single point with band energies, 3 runs (52 atoms, 140 k-points, spin-polarised): from 3.7 min (bands at 30 k-points) to 7.8 min (bands at 69 k-points) on 16 vCPUs (Intel Xeon), summing to 19 min.", "Together these used 84 vCPU-hours."]}}